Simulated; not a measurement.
{"formula": "CdGaON", "space_group": "Pca2_1", "property": "refractive index and optical absorption", "method": {"name": "r²SCAN by independent particles, moved to HSE06's gap, without excitons, local fields, phonons or spin–orbit coupling", "program": "dft", "known_error": "In our tests on 54 crystals with direct gaps over 1.2 eV, it missed the refractive index measured below the gap by 3% on average, while Abbe numbers were about a quarter too high, and absorption near the edge was often only half the measured."}, "notes": ["The onsets share the error of HSE06's gap. In our tests on 150 semiconductors to which it gave 1 to 4 eV, HSE06 missed the measured gap by 0.3 eV on average, and was up to about 1 eV too narrow in ionic ones.", "The remaining notes are on the crystal's structure and ground state.", "The gap of an oxide of Zn, Cd, In or tetravalent Sn in r²SCAN is often half the real one."], "values": {"refractive_index_at_long_wavelengths": 2.25, "electronic_permittivity": 5.06, "refractive_index_at_589_nm": 2.44, "refractive_index_at_589_nm_by_polarisation": {"along a": 2.39, "along b": 2.56, "along c": 2.37}, "birefringence_at_long_wavelengths": 0.014, "birefringence_at_589_nm": 0.195, "abbe_number": null, "onset_of_direct_absorption_at_1_per_μm_eV": 1.67, "onset_above_band_gap_eV": 0.02, "onset_of_direct_absorption_at_10_per_μm_eV": 2.73, "direct_absorption_at_589_nm_per_μm": 5.1, "efficiency_of_an_ideal_solar_cell_0.5_μm_thick_by_direct_absorption_percent": 28.7}, "structure": {"cell": {"a": 5.803, "b": 6.92, "c": 5.347}, "sites": [["Cd", "4a", 0.0711, 0.1448, 0], ["Ga", "4a", 0.0909, 0.6051, 0.0097], ["O", "4a", 0.0479, 0.1516, 0.4268], ["N", "4a", 0.1042, 0.5937, 0.3694]], "relaxed_in": "r²SCAN", "starting_structure": "a calculated one from the Open Quantum Materials Database"}, "ground_state": {"method": "r²SCAN", "program": "dft", "energy_above_hull_meV_per_atom": 51, "magnetic_order": "none"}, "notes_on_the_results": {"notes": ["Every transition is moved up by 0.78 eV, which makes the least direct gap 1.65 eV, as in HSE06. That is also its band gap.", "The transition across r²SCAN's least direct gap, at Γ, is allowed: its Kane energy 2|p|²/m is 3.86 eV, as a mean over polarisations (6.2 along a, 0.00 along b and 5.4 along c). That is summed over the 2 transitions within about 0.03 eV of the lowest.", "Some polarisation reaches 1 per μm at 1.65 eV, and at 2.10 eV all of them do, a spread of 0.45 eV. By axis, it is first reached at 1.65 eV along a, 2.10 eV along b and 1.67 eV along c.", "Up to 9 eV, the mean ε₂, smoothed, has a peak of 3.9 at 8.2 eV.", "Light of 589 nm lies above the direct gap, so the index there is the real part of a complex one, which we haven't tested and which can change fast with the wavelength. The mean index doesn't rise from 656 nm to 486, where it is 2.46 and 2.36, so it has no Abbe number.", "Sunlight (AM1.5G) offers 24.0 mA/cm² above the band gap of 1.65 eV, of which a film 500 nm thick on a mirror, with no reflection at its front, absorbs 23.1. With only the radiative loss of a perfect absorber with that gap, a film's efficiency would be 28.7%."]}, "run_times": {"this_property": ["HSE06 single point with band energies (16 atoms, 90 k-points, bands at 3 k-points): 44 s on 16 vCPUs (AMD EPYC).", "r²SCAN single point with independent-particle optics, 2 runs (16 atoms, 160 k-points): 38 s (1 k-point for the optics, 21 empty bands) and 18 min (47 empty bands) on 4 vCPUs (AMD EPYC).", "Together these used 87 vCPU-minutes."]}}